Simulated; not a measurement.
{"formula": "AgAlSeS", "space_group": "Cc", "property": "self-trapping of a carrier as a small polaron", "of": {"carrier": "hole"}, "method": {"name": "r²SCAN supercell at one k-point, searched from several distortions in PBEsol, with the carrier's self-interaction avoided by taking its energy from an orbital of the distorted, neutral cell and its forces from a run with a twentieth of it, and corrected for the cell's size", "program": "VASP 6.6.1, with our DFT code for the permittivities, and pydefect 0.10.1 for the correction", "known_error": "In 34 cases in oxides and halides, of which only three were free holes, it agreed with measurement on whether a carrier traps itself."}, "notes": ["A starting distortion around a single atom was calculated for Ag, Se and S, and for no other element.", "The remaining notes are on the crystal's structure and ground state.", "r²SCAN puts Cu's and Ag's filled d levels too high, so such a compound's gap is typically 0.6 to 1.1 eV too narrow, and can close."], "caution": "Some of these results are doubtful; see the notes after them.", "values": {"trapping_energy_eV": 0.0}, "structure": {"cell": {"a": 8.291, "b": 8.303, "c": 6.677, "beta": 127.36}, "sites": [["Ag", "4a", 0, 0.1414, 0], ["Al", "4a", 0.016, 0.3799, 0.5011], ["Se", "4a", 0.1545, 0.1399, 0.747], ["S", "4a", 0.1173, 0.4013, 0.2543]], "relaxed_in": "r²SCAN", "starting_structure": "a calculated one, made by putting other elements into a structure from the Materials Project or the Crystallography Open Database and relaxing it with the learned potential PET-OMat"}, "ground_state": {"method": "r²SCAN", "program": "our DFT code", "energy_above_hull_meV_per_atom": 4, "magnetic_order": "none"}, "notes_on_the_results": {"notes": ["The supercell has 48 atoms, and its images lie 10.7 Å apart. In that cell, at one mean-value k-point, away from Γ, VASP relaxed six starting distortions with PBEsol, in which none bound the hole, and then the likeliest of them with r²SCAN. In r²SCAN, at that k-point, the undistorted cell's highest filled orbital is 46% on Ag, 32% on Se and 21% on S, counting only what lies within spheres about the atoms.", "No self-trapped hole was found. Held on and around one Ag (one with 2 S and 2 Se neighbours), it costs 0.02 eV more than a free hole at the valence-band top, and is on the verge of spreading out. So the trapping energy is given as 0, though that cost is within this method's error. A large polaron, wider than the cell, isn't ruled out."]}, "run_times": {"this_property": ["Our DFT code, r²SCAN single point (8 atoms, 60 k-points): 10 s on 4 vCPUs (AMD EPYC).", "Our DFT code, r²SCAN DFPT Γ-point phonons, permittivity and Born charges with their ground state (8 atoms, 80 k-points, further k-points of its own for the field's response): 42 s on 16 vCPUs (AMD EPYC).", "pydefect, finite-size charge corrections, 2 runs: 3 to 4 s each on 4 vCPUs (AMD EPYC)."]}}